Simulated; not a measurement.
{"formula": "SrLaPt4", "space_group": "F-43m", "property": "plasma frequency and Fermi velocity", "method": {"name": "r²SCAN", "program": "The DFT code and BoltzTraP2 26.3.1", "known_error": "In our tests on 28 metals, its plasma frequencies missed the measured ones by 13% in the median and were mostly too high, most of all in the magnets Fe and FeSn, at 1.7 and 2.6 times the measured."}, "notes": ["BoltzTraP2 interpolated the bands from 72 irreducible k-points. The sums over the Fermi surface are at 300 K, without spin–orbit coupling. The plasma frequency is Drude's, unscreened. All electrons are taken to have one mean free path λ, which isn't calculated. Correlations that make electrons heavier are left out."], "structure": {"cell": {"a": 7.817}, "sites": [["Sr", "4a", 0, 0, 0], ["La", "4c", 0.25, 0.25, 0.25], ["Pt", "16e", 0.6252, 0.6252, 0.6252]], "relaxed_in": "r²SCAN", "starting_structure": "a calculated one from the Alexandria database"}, "values": {"plasma_frequency_eV": 4.39, "rms_fermi_velocity_1e5_m_per_s": 4.45, "resistivity_times_mean_free_path_1e-16_ohm_m2": 12.2}, "ground_state": {"method": "r²SCAN", "program": "dft", "energy_above_hull_meV_per_atom": 0, "magnetic_order": "none"}, "notes_on_the_results": {"notes": ["On their own k-mesh, these sums have 0.74 states per eV and atom at the Fermi level."]}, "run_times": {"this_property": ["r²SCAN single point with band energies, 3 runs (6 atoms, 7×7×7 k-mesh): from 11 s (bands at 35 k-points) to 48 s (bands at 320 k-points) on 4 vCPUs (AMD EPYC), summing to 74 s.", "BoltzTraP2, band interpolation and Boltzmann transport, 2 runs (6 atoms, 7 bands): 8 s (35 irreducible k-points) and 8 s (72 irreducible k-points) on 4 vCPUs (AMD EPYC).", "Together these used 6.0 vCPU-minutes."]}}